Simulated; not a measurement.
{"formula": "BiI3", "space_group": "R-3", "property": "band gap", "method": {"name": "HSE06, without phonons or spin–orbit coupling, but for the values that name the coupling", "program": "dft", "known_error": "In our tests on 56 compounds of Tl, Pb or Bi, HSE06 without spin–orbit coupling missed the measured gap by 0.5 eV on average, and was usually too wide."}, "notes": ["HSE06's band edges were sought on its k-mesh, at points where the ground state's bands lie at or near their edges, and where its own levels pointed to a narrower gap. So a place that symmetry doesn't fix is usually taken from those bands, and is only rough.", "The change that spin–orbit coupling makes to the gap is from HSE06 made self-consistent with it.", "The gap with the coupling is the one to compare with measurement.", "In our tests on 16 gaps under 4 eV, HSE06 with the coupling was 0.2 eV narrower than measured on average, and it can be 1 eV narrower in an ionic crystal.", "Coordinates of k are in the reciprocal axes of the conventional cell."], "structure": {"cell": {"a": 7.55, "c": 20.871}, "sites": [["Bi", "6c", 0, 0, 0.1666], ["I", "18f", 0.0033, 0.3353, 0.9198]], "relaxed_in": "r²SCAN+rVV10", "starting_structure": "a measured one from the Crystallography Open Database"}, "values": {"band_gap_eV": 3.08, "gap_type": "indirect, but nearly direct", "valence_top_at": "near k = (0.09, 0.11, 0.76)", "conduction_bottom_at": "zone-boundary point k = (0, 0, 1.5)", "least_direct_gap_eV": 3.09, "least_direct_gap_at": "near k = (0, 0, 1)", "band_gap_with_spin_orbit_eV": 1.8, "gap_type_with_spin_orbit": "indirect", "least_direct_gap_with_spin_orbit_eV": 1.88}, "measured": ["The measured optical gap is 2.06 eV, the lowest bright exciton, at 50 K, by optical reflectance, on a single crystal, taken here to be of the form with space group R-3 (Gosetti et al., arXiv:2311.11964, 2023).", "Another published value of the optical gap is 1.71 eV, an indirect absorption edge, at an unstated temperature, from a Tauc plot, on a film, taken here to be of the form with space group R-3 (Coutinho et al., Scientific Reports, 2019).", "A measured optical gap includes the effect of vibrations, which usually narrow it, by as much as 1 eV in the widest gaps. The exciton's binding lowers it too, and only some calculations include that. It can lie above a calculated one where the gap is indirect or forbidden, or where it is read from a Tauc plot, which depends on the kind of transition that is assumed.", "Measured: band gap 1.7 eV.", "Measured: band gap 1.73 eV (trigonal layered, bulk).", "Measured: optical gap 1.81 eV (298 K, absorption edge, 200 um thick, optical transmission).", "Measured: smallest direct gap 1.96 eV (single crystal, spectroscopic ellipsometry)."], "ground_state": {"method": "r²SCAN+rVV10", "program": "dft", "energy_above_hull_meV_per_atom": 0, "band_gap_eV": 2.72, "band_gap_with_spin_orbit_eV": 1.5, "magnetic_order": "none"}, "notes_on_the_results": {"notes": ["At their nearest, the two edges' k-points lie 0.28 Å⁻¹ apart."]}, "run_times": {"this_property": ["HSE06 single point with band energies, 2 runs (8 atoms): 26 s (3×3×3 k-mesh, bands at 6 k-points) and 27 s (16 k-points, bands at 5 k-points) on 16 vCPUs.", "HSE06+SOC single point with band energies (8 atoms, 16 k-points, bands at 5 k-points): 60 s on 32 vCPUs (AMD EPYC).", "Together these used 46 vCPU-minutes."]}}